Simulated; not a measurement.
{"title": "On YF₃(010), one Y atom takes 2 Cl in exchange for the surface's halide", "sort": "ligand exchange", "process": "A model of a step in thermal atomic layer etching. Materials and reagents are varied systematically, so this pair needn't be a known or workable etch.", "surface": "YF₃(010). The reacting atom is one of the top Y atoms, chosen for its low coordination. It starts with 8 F as neighbours, of which no F is terminal.", "notation": "Each energy is that of its equation's right side less the left, so it's negative where energy is released. What isn't in square brackets is a gas.", "series": [{"series": "On fluorides and fluorinated surfaces, a metal atom takes 2 Cl in exchange for the surface's halide", "what_changes": "the surface", "here": "YF₃(010)"}, {"series": "On YF₃(010), one Y atom takes 2 of an anionic ligand in exchange for the surface's halide", "what_changes": "the ligand", "here": "Cl"}, {"series": "On YF₃(010), one Y atom takes one Cl after another", "what_changes": "their number", "here": 2}], "method": {"slab": "The slab was cut from the crystal, at r²SCAN+rVV10's lattice, as a stoichiometric and nonpolar one whose ending the learned potential PET-MAD chose. Both its sides were relaxed in r²SCAN+rVV10 before its lowest atoms were held. For this record DFT relaxed all but the 36 held atoms of the slab's 144 (Y₃₆F₁₀₈), in a periodic cell of 13.02 by 13.46 Å at 71° (1.66 nm²) that is 30 Å high.", "dft": "Plane-wave PAW DFT in our DFT code, with a cutoff of 570 eV (around which the plane waves fade out), the Γ point alone, Gaussian smearing of 0.02 eV and a dipole correction. Each gas is one molecule in a box, at the same cutoff. Structures were converged on r²SCAN+rVV10's own forces, to 0.03 eV/Å unless a doubt says otherwise, by our optimiser, in which a learned potential only chooses the next point. Each energy is then a single point with a search for lower electronic states, magnetic ones included. The values in HSE06-D3(BJ), rev-vdW-DF2, RPBE and ωB97M-V are such single points on r²SCAN+rVV10's structures, and not those methods' own minima or saddles. RPBE has no dispersion term, so can put a state that dispersion binds, as it does a large adsorbed molecule, far too high.", "search": "Each changed surface was searched with the potential PET-MAD-S 1.6, learned from r²SCAN without spin, with D3(BJ) added, in 144 to 480 relaxations from random starts, short hot dynamics, ligands placed anew and hops of anions. Only forms in which every ligand is whole and bonded to the reacting atom, and no other metal atom has moved by over 1.6 Å, were counted. Those counts include a deeper search, from new starts and with more moves of anions, for the surface with 2 Cl on its Y atom and 2 F fewer and the surface without its Y atom and 3 F. The vacancy was also searched without the limit on moves, which gained 0.1 eV at most. Molecules' shapes and spins were searched with the learned potential OrbMol-v2. DFT relaxed the lowest one or few of each, and its own lowest is given. A lower form may exist.", "crystal": "The bulk crystal is YF₃ in the space group Pnma, relaxed in r²SCAN+rVV10, with a 4×3×5 mesh of k-points."}, "known_errors": ["This sort missed our check against the temperatures at which chlorosilanes and TiCl₄ begin to etch fluoride powders, which tests only an order. Over 17 cases, the energy of an atom's whole removal from one flat face in r²SCAN+rVV10 put 28 of 38 like pairs (74%) in the measured order, where the mark was 75% and chance gives 50%. Those cases rest on seven slabs, and no other ligand or sort of surface was tested.", "A search with twice the effort and another seed led DFT to a form of one of the changed surfaces over 0.1 eV lower in 11 of 46 repeated cases (by up to 1.33 eV). Those repeats were made without any deeper search. On halides, slabs with 1.5 to 2.1 times the atoms changed 12 cases' energies by 0.076 eV on average (2.1% of their mean size), and by at most 0.22. VASP, on the same structures and where it found the same total moments, changed 26 cases' energies by 0.035 eV on average (1.3% of their mean size), and by at most 0.18. A finer k-mesh changed 24 cases' energies by 0.007 eV on average (0.2% of their mean size), and by at most 0.08.", "With two or more ligands on the atom, one search alone can miss a far lower form. ", "Molecules and crystals passed our check of the changes between like cases, against measured or tabulated enthalpies, which include the vibrations that these energies lack. r²SCAN+rVV10's mean errors, with their shares of the enthalpies' mean size, were 0.17 eV (5%) for 19 sublimations of halides, 0.10 eV (9%) for 13 gaseous dimers and adducts, 0.31 eV (33%) for 9 gas reactions that each exchange two to four F for Cl (half of it from InF₃ alone) and 0.33 eV (35%) for 4 reactions that form gaseous acetylacetonates. In the first two groups its values mostly lie above the enthalpies. On r²SCAN+rVV10's structures the four shares were 4, 8, 50 and 52% in HSE06-D3(BJ); 11, 10, 39 and 46% in rev-vdW-DF2; 43, 42, 41 and 53% in RPBE; 4, 5, 35 and 24% in ωB97M-V.", "Energies are electronic ones, extrapolated to no smearing, with no zero-point, thermal or entropy terms and no spin–orbit coupling. They hold for this slab and coverage, and the slab's size wasn't varied for this case.", "These are differences between minima. No barrier was calculated, nor any decomposition of the ligands, and each gas is the one written molecule, though some would condense or form larger ones."], "values": [{"quantity": "energy to take up the last ligand from its acid", "definition": "[the surface with 1 Cl on its Y atom and 1 F fewer] + HCl → [the surface with 2 Cl on its Y atom and 2 F fewer] + HF", "eV": {"r²SCAN+rVV10": 0.11, "HSE06-D3(BJ)": 0.0, "rev-vdW-DF2": 0.16, "RPBE": 0.33, "ωB97M-V": 0.07}, "agreement": "The 4 methods with dispersion span 0.16 eV, or 145% of r²SCAN+rVV10's value. RPBE, without dispersion, has the same sign as r²SCAN+rVV10."}, {"quantity": "energy for the atom to leave with its ligands", "definition": "[the surface with 2 Cl on its Y atom and 2 F fewer] → [the surface without its Y atom and 3 F] + YFCl₂", "eV": {"r²SCAN+rVV10": 6.38, "HSE06-D3(BJ)": 5.9, "rev-vdW-DF2": 5.45, "RPBE": 3.02, "ωB97M-V": 6.54}, "agreement": "The 4 methods with dispersion agree on the sign, and span 1.09 eV, or 17% of r²SCAN+rVV10's value. RPBE, without dispersion, has the same sign as r²SCAN+rVV10."}, {"quantity": "energy for the atom to leave as its plain halide", "definition": "[the starting surface] → [the surface without its Y atom and 3 F] + YF₃", "eV": {"r²SCAN+rVV10": 6.57, "HSE06-D3(BJ)": 5.97, "rev-vdW-DF2": 5.6, "RPBE": 3.51, "ωB97M-V": 6.66}, "agreement": "The 4 methods with dispersion agree on the sign, and span 1.06 eV, or 16% of r²SCAN+rVV10's value. RPBE, without dispersion, has the same sign as r²SCAN+rVV10."}, {"quantity": "energy of the whole removal from this site", "definition": "[the starting surface] + 2 HCl → [the surface without its Y atom and 3 F] + YFCl₂ + 2 HF", "eV": {"r²SCAN+rVV10": 6.61, "HSE06-D3(BJ)": 5.9, "rev-vdW-DF2": 5.77, "RPBE": 3.65, "ωB97M-V": 6.69}, "agreement": "The 4 methods with dispersion agree on the sign, and span 0.92 eV, or 14% of r²SCAN+rVV10's value. RPBE, without dispersion, has the same sign as r²SCAN+rVV10."}, {"quantity": "energy of the whole removal from the bulk crystal", "definition": "[one Y atom's share of the bulk crystal] + 2 HCl → YFCl₂ + 2 HF", "eV": {"r²SCAN+rVV10": 4.86, "HSE06-D3(BJ)": 4.43, "rev-vdW-DF2": 4.29, "RPBE": 2.76, "ωB97M-V": 4.85}, "agreement": "The 4 methods with dispersion agree on the sign, and span 0.57 eV, or 12% of r²SCAN+rVV10's value. RPBE, without dispersion, has the same sign as r²SCAN+rVV10."}, {"quantity": "energy to take up the last ligand from another reagent", "definition": "[the surface with 1 Cl on its Y atom and 1 F fewer] + SiCl₄ → [the surface with 2 Cl on its Y atom and 2 F fewer] + SiFCl₃", "eV": {"r²SCAN+rVV10": -0.43, "HSE06-D3(BJ)": -0.43, "rev-vdW-DF2": -0.32, "RPBE": -0.13, "ωB97M-V": -0.45}, "agreement": "The 4 methods with dispersion agree on the sign, and span 0.13 eV, or 30% of r²SCAN+rVV10's value. RPBE, without dispersion, has the same sign as r²SCAN+rVV10."}, {"quantity": "energy of the whole removal from this site by that reagent", "definition": "[the starting surface] + 2 SiCl₄ → [the surface without its Y atom and 3 F] + YFCl₂ + 2 SiFCl₃", "eV": {"r²SCAN+rVV10": 5.52, "HSE06-D3(BJ)": 5.03, "rev-vdW-DF2": 4.81, "RPBE": 2.73, "ωB97M-V": 5.65}, "agreement": "The 4 methods with dispersion agree on the sign, and span 0.84 eV, or 15% of r²SCAN+rVV10's value. RPBE, without dispersion, has the same sign as r²SCAN+rVV10."}], "notes": ["With 2 Cl, a ligand is mainly bonded to a neighbouring Y atom."], "states": {"about": "All of these are r²SCAN+rVV10's, unless a key names another method. An atom's number is its place in the cell, and a bonded neighbour is any atom within about 1.3 times the sum of the covalent radii. A slab's gap and edges are those of the whole thin slab at its k-points, surface states and underside included, so they aren't the material's own. Where a molecule has no bound empty level, its LUMO is a state of its box. The dipole is the whole cell's, and is positive where its positive end is on top. Numbers differ from state to state. Positions are those of the reacting atom, its ligands and their bonded neighbours, or of the atoms around a vacancy, with the vacuum along +z.", "each": [{"state": "the starting surface", "formula": "Y₃₆F₁₀₈", "bonded_neighbours_Å": {"Y27": "8 F at 2.22 to 2.46"}, "bonds_that_tie_it_to_the_surface_Å": {"Y27": [2.22, 2.22, 2.26, 2.27, 2.28, 2.32, 2.39, 2.46]}, "bader_charges_e": {"Y27": 2.43}, "gap_eV": {"r²SCAN+rVV10": 7.86, "HSE06-D3(BJ)": 9.2}, "band_edges_from_the_vacuum_eV": {"r²SCAN+rVV10": {"highest_filled": -9.48, "lowest_empty": -1.62}, "HSE06-D3(BJ)": {"highest_filled": -10.58, "lowest_empty": -1.39}}, "dipole_e_Å": 0.01, "positions_Å": "Y27 10.50 5.57 14.11; F57 12.57 6.51 14.15; F61 10.30 7.43 12.80; F67 8.23 6.51 14.16; F95 11.31 3.32 14.16; F101 11.38 5.33 11.98; F102 9.23 4.24 12.80; F124 10.25 7.39 15.37; F128 9.29 4.20 15.37"}, {"state": "the surface with 1 Cl on its Y atom and 1 F fewer", "formula": "Y₃₆ClF₁₀₇", "bonded_neighbours_Å": {"Y27": "F127 2.22, F102 2.24, F57 2.28, F61 2.28, F101 2.30, F95 2.33, F67 2.47, Cl144 2.73"}, "bonds_that_tie_it_to_the_surface_Å": {"Y27": [2.22, 2.24, 2.28, 2.28, 2.3, 2.33, 2.47]}, "ligands'_bonds_to_metal_atoms_Å": ["Cl: Cl144–Y11 2.74, Cl144–Y27 2.73"], "rise_from_its_starting_place_Å": -0.01, "bader_charges_e": {"Y27": 2.4, "Cl144": -0.75}, "gap_eV": {"r²SCAN+rVV10": 6.52, "HSE06-D3(BJ)": 7.43}, "dipole_e_Å": -0.14}, {"state": "the surface with 2 Cl on its Y atom and 2 F fewer", "formula": "Y₃₆Cl₂F₁₀₆", "other_starts_relaxed_by_dft_lie_higher_by_eV": [0.04, 0.47], "bonded_neighbours_Å": {"Y27": "F126 2.21, F102 2.26, F57 2.29, F101 2.30, F61 2.31, F95 2.34, F67 2.56, Cl144 2.72"}, "bonds_that_tie_it_to_the_surface_Å": {"Y27": [2.21, 2.26, 2.29, 2.3, 2.31, 2.34, 2.56]}, "ligands'_bonds_to_metal_atoms_Å": ["Cl: Cl143–Y25 2.72, Cl143–Y27 3.42, Cl143–Y35 2.77", "Cl: Cl144–Y11 2.75, Cl144–Y27 2.72"], "rise_from_its_starting_place_Å": 0.02, "bader_charges_e": {"Y27": 2.4, "Cl143": -0.75, "Cl144": -0.75, "sum over the ligands": -1.5}, "gap_eV": {"r²SCAN+rVV10": 6.53, "HSE06-D3(BJ)": 7.44}, "band_edges_from_the_vacuum_eV": {"r²SCAN+rVV10": {"highest_filled": -8.44, "lowest_empty": -1.91}, "HSE06-D3(BJ)": {"highest_filled": -9.09, "lowest_empty": -1.66}}, "dipole_e_Å": -0.26, "positions_Å": "Y11 9.04 8.78 14.10; Y25 13.34 2.29 14.10; Y27 10.62 5.46 14.14; Y35 14.85 5.62 14.09; F57 12.65 6.49 13.96; F61 10.34 7.38 12.89; F67 8.30 6.54 14.25; F95 11.26 3.21 14.02; F101 11.37 5.29 11.96; F102 9.22 4.26 12.82; F126 9.35 4.14 15.38; Cl143 13.28 4.30 15.94; Cl144 10.60 7.49 15.95"}, {"state": "HCl", "formula": "HCl", "bonded_neighbours_Å": {"H1": "Cl2 1.28"}, "bader_charges_e": {"H1": 0.29, "Cl2": -0.29}}, {"state": "HF", "formula": "HF", "bonded_neighbours_Å": {"H1": "F2 0.92"}, "bader_charges_e": {"H1": 0.72, "F2": -0.72}}, {"state": "the surface without its Y atom and 3 F", "formula": "Y₃₅F₁₀₅", "other_starts_relaxed_by_dft_lie_higher_by_eV": [0.08, 0.15], "bonded_neighbours_Å": {"F100": "Y27 2.15, Y29 2.22", "F60": "Y11 2.14, Y12 2.28", "F99": "Y12 2.16, Y26 2.18", "F124": "Y11 2.20, Y30 2.24", "F93": "Y25 2.17, Y27 2.21", "Y27": "F100 2.15, F96 2.20, F93 2.21, F103 2.22, F107 2.28, F125 2.28, F102 2.41", "Y11": "F60 2.14, F124 2.20, F70 2.23, F121 2.24, F64 2.25, F66 2.28, F57 2.48", "F56": "Y8 2.17, Y34 2.24"}, "gap_eV": {"r²SCAN+rVV10": 7.24, "HSE06-D3(BJ)": 8.47}, "dipole_e_Å": 0.33, "positions_Å": "Y11 9.01 8.77 13.99; Y27 9.16 2.35 14.03; F56 13.67 7.05 15.16; F60 10.40 7.58 12.88; F93 11.24 2.96 14.44; F99 11.41 5.34 11.85; F100 9.31 4.11 12.81; F124 8.19 6.81 14.54"}, {"state": "YFCl₂", "formula": "YCl₂F", "bonded_neighbours_Å": {"Y1": "F2 1.96, Cl3 2.45, Cl4 2.46"}, "bader_charges_e": {"Y1": 2.22, "F2": -0.74, "Cl3": -0.74, "Cl4": -0.74}, "homo_lumo_gap_eV": {"r²SCAN+rVV10": 4.96, "HSE06-D3(BJ)": 5.59}, "positions_Å": "Y1 8.05 7.50 8.06; F2 8.16 6.62 6.31; Cl3 6.43 6.65 9.70; Cl4 9.56 9.38 8.53"}, {"state": "YF₃", "formula": "YF₃", "bonded_neighbours_Å": {"Y1": "F2 1.99, F4 1.99, F3 1.99"}, "bader_charges_e": {"Y1": 2.32, "F4": -0.77}}, {"state": "SiCl₄", "formula": "SiCl₄", "bonded_neighbours_Å": {"Si1": "Cl3 2.02, Cl2 2.02, Cl5 2.02, Cl4 2.02"}, "bader_charges_e": {"Si1": 3.03, "Cl5": -0.76}}, {"state": "SiFCl₃", "formula": "SiCl₃F", "bonded_neighbours_Å": {"Si1": "F2 1.57, Cl3 2.01, Cl4 2.01, Cl5 2.01"}, "bader_charges_e": {"Si1": 3.14, "F2": -0.86, "Cl5": -0.76}}]}, "run_times": ["r²SCAN+rVV10 relaxation in our DFT code, with the learned potential PET-MAD choosing the steps, 11 runs (140 to 144 atoms): 48 to 159 s each on 16 vCPUs (AMD EPYC, Intel Xeon).", "r²SCAN+rVV10 single point in our DFT code, with a search for lower electronic states, 11 runs (140 to 144 atoms): 97 to 206 s each on 16 vCPUs (AMD EPYC).", "search for low forms with the learned potential PET-MAD and D3(BJ), 7 runs (140 to 144 atoms): 1,395 to 5,103 s each on 16 vCPUs (AMD EPYC).", "search for low forms with the learned potential PET-MAD and D3(BJ) (144 atoms): 2,673 s on 32 vCPUs (AMD EPYC).", "rev-vdW-DF2 single point in our DFT code, with a search for lower electronic states, 5 runs (140 to 144 atoms): 47 to 113 s each on 16 vCPUs (AMD EPYC, Intel Xeon).", "RPBE single point in our DFT code, with a search for lower electronic states, 5 runs (140 to 144 atoms): 35 to 102 s each on 16 vCPUs (AMD EPYC, Intel Xeon).", "HSE06-D3(BJ) single point in our DFT code, with a search for lower electronic states, 4 runs (140 to 144 atoms): 19 to 22 s each on one H200.", "ωB97M-V single point in our DFT code, with a search for lower electronic states, 4 runs (140 to 144 atoms): 54 to 69 s each on one H200.", "search for a molecule's low forms with the learned potential OrbMol-v2, 6 runs (2 to 5 atoms): 9 to 18 s each on 8 vCPUs (AMD EPYC, Intel Xeon).", "r²SCAN+rVV10 relaxation of a molecule in our DFT code, with the learned potential OrbMol-v2 choosing the steps, 6 runs (2 to 5 atoms): 12 to 28 s each on 16 vCPUs (AMD EPYC).", "r²SCAN+rVV10 single point of a molecule in our DFT code, with a search for lower electronic states, 6 runs (2 to 5 atoms): 31 to 54 s each on 8 vCPUs (AMD EPYC).", "rev-vdW-DF2 single point of a molecule in our DFT code, with a search for lower electronic states, 6 runs (2 to 5 atoms): 18 to 36 s each on 8 vCPUs (AMD EPYC).", "RPBE single point of a molecule in our DFT code, with a search for lower electronic states, 6 runs (2 to 5 atoms): 9 to 17 s each on 8 vCPUs (AMD EPYC).", "HSE06-D3(BJ) single point of a molecule in our DFT code, with a search for lower electronic states, 6 runs (2 to 5 atoms): 17 to 33 s each on 8 vCPUs (AMD EPYC).", "ωB97M-V single point of a molecule in our DFT code, with a search for lower electronic states, 6 runs (2 to 5 atoms): 60 to 103 s each on 8 vCPUs (AMD EPYC).", "HSE06-D3(BJ) single point in our DFT code, with a search for lower electronic states (140 atoms): 21 s on one H100.", "ωB97M-V single point in our DFT code, with a search for lower electronic states (140 atoms): 56 s on one H100.", "r²SCAN+rVV10 single point of the bulk crystal in our DFT code, with a search for lower electronic states (16 atoms): 11 s on 16 vCPUs (AMD EPYC).", "rev-vdW-DF2 single point of the bulk crystal in our DFT code, with a search for lower electronic states (16 atoms): 7 s on 16 vCPUs (AMD EPYC).", "RPBE single point of the bulk crystal in our DFT code, with a search for lower electronic states (16 atoms): 6 s on 16 vCPUs (AMD EPYC).", "HSE06-D3(BJ) single point of the bulk crystal in our DFT code, with a search for lower electronic states (16 atoms): 19 s on one H100.", "ωB97M-V single point of the bulk crystal in our DFT code, with a search for lower electronic states (16 atoms): 21 s on one H100."]}